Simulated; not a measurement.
{"formula": "Mg2NF", "space_group": "I4_1/amd", "property": "point defect", "of": {"defect": "V on Mg's site"}, "method": {"name": "r²SCAN supercell at one k-point, searched from several starting structures in PBEsol, relaxed in VASP, given its energies by single points in our DFT code, corrected for its size, and set against HSE06's band edges", "program": "VASP 6.6.1 for the supercells' structures, with our DFT code for their energies, our DFT code for the band edges and the permittivity, and pydefect 0.10.1 for the correction", "known_error": "Twenty-nine levels of Ti to Cu, nearly all in tetrahedral semiconductors, were 0.2 eV from measured ones on average, but both in gaps of over 3.5 eV were 0.8 too high; formation energies were 0.5 eV off for Schottky and Frenkel pairs, nearly all in halides, and a like calculation of neutral oxygen vacancies was 0.8 eV off. All those tests but the oxygen vacancies' had VASP's energies for the supercells, and not our DFT code's. The cells weren't relaxed again in our DFT code, which would usually change the energies only slightly. A capture's relaxation and emission peak are more sensitive to that."}, "notes": ["Charges from +3 to −1 were calculated, in a supercell of 72 atoms whose images lie 10.1 Å apart. There, at one mean-value k-point, away from Γ, VASP relaxed 26 defect structures with PBEsol, and then, with r²SCAN, the best at each charge that the defect held. A relaxation stops, often at its first step in the second functional, once it is predicted to gain under 4 meV more in the first or 8 meV in the second, and that gain is counted. One that runs out of steps may have up to 50 meV left. The size correction (after Kumagai and Oba) uses a static permittivity of 9.0 to 12.5 by axis.", "The remaining notes are on the crystal's structure and ground state.", "The gap in r²SCAN is typically 20 to 30% too narrow, by our tests."], "caution": "Some of these results are doubtful; see the notes after them.", "values": {"host_band_gap_eV": 3.6, "stable_charges": [3, 2, 1, 0], "transition_levels": [{"charges": "+3/+2", "above_valence_band_eV": 0.58, "below_conduction_band_eV": 3.02}, {"charges": "+2/+1", "above_valence_band_eV": 2.07, "below_conduction_band_eV": 1.53}, {"charges": "+1/0", "above_valence_band_eV": 2.68, "below_conduction_band_eV": 0.92}], "formation_energy_with_fermi_level_at_valence_band_top_eV": {"+3": -2.58, "+2": -2.0, "+1": 0.07, "0": 2.75, "-1": 6.38}, "formation_energy_with_fermi_level_in_mid_gap_eV": 1.6, "growth_for_these_energies": {"favours_the_defect": "most", "chemical_potentials_from_elements_at_0_K_eV": {"V": -0.57, "Mg": -0.11}, "in_equilibrium_with": ["solid Mg₃N₂ from the Materials Project", "solid VN from the Materials Project", "solid V₂N from the Materials Project"]}, "unpaired_electrons": {"+3": 0, "+2": 1, "+1": null, "0": 3}, "capture_of_a_carrier": {"charge_before": 1, "captures": "hole", "zero_phonon_line_eV": 2.07, "relaxation_energy_eV": 1.51, "mean_phonon_energy_meV": 51, "huang_rhys_factor": 29.5, "classical_barrier_to_nonradiative_capture_eV": 0.05, "emission_peak_if_radiative_eV": null, "emission_width_at_300_K_eV": null}}, "structure": {"origin_choice": 2, "cell": {"a": 4.173, "c": 10.054}, "sites": [["Mg", "8e", 0, 0.25, 0.0874], ["N", "4a", 0, 0.75, 0.125], ["F", "4b", 0, 0.25, 0.375]], "relaxed_in": "r²SCAN", "starting_structure": "a calculated one from the Materials Project"}, "ground_state": {"method": "r²SCAN", "program": "our DFT code", "energy_above_hull_meV_per_atom": 4, "magnetic_order": "none"}, "notes_on_the_results": {"notes": ["Aligned by the mean electrostatic potential, HSE06's valence-band top lies 0.63 eV below r²SCAN's, and its conduction-band bottom 0.07 eV above r²SCAN's, whose gap is 2.90 eV with the supercell's settings. Unless it is said below, a deep level stays put while those edges move, so its depth changes by that edge's shift.", "The formation energies and levels are from single points in our DFT code with r²SCAN, at the same k-point, on the structures that VASP relaxed: the perfect cell's and the defect's at charges of +3, +2, +1, 0 and −1. The elements' energies are our DFT code's too, as the chemical potentials are. The structures, the spins, the orbitals that decide which states count and the relaxation that follows a capture are VASP's. So are r²SCAN's own gap and band edges above, and the energy by which the perfect crystal traps a carrier, which therefore compares only roughly with the energies here.", "No negative state was found to be stable in the gap (though the crossing (0/−1) lies only 0.03 eV inside the conduction band).", "At a charge of +3, it has 3 N at 1.76 to 1.85 Å and 2 F at 2.05 Å, where Mg had 3 N at 2.13 Å and 2 F at 2.12 Å. At a charge of +2, with one unpaired electron and 85% of the atoms' spin on one V, it has 3 N at 1.90 to 1.93 Å and 2 F at 2.08 Å, where Mg had 3 N at 2.13 Å and 2 F at 2.12 Å. At a charge of +1, with two unpaired electrons and 88% of the atoms' spin on one V, it has 3 N at 1.95 to 1.98 Å, where Mg had 3 N at 2.13 Å and 2 F at 2.12 Å (of which 2 F are now 2.51 Å away). At a charge of 0, with three unpaired electrons and 93% of the atoms' spin on one V, it has 3 N at 2.01 to 2.09 Å, where Mg had 3 N at 2.13 Å and 2 F at 2.12 Å (of which 2 F are now 2.54 Å away).", "These energies put the crystal 4 meV per atom above its competing phases of other formulas, which is within the functional's error, so it is taken as level with them, which narrows the chemical potentials' range or fixes them.", "At a charge of +1 the defect can capture a hole from the valence-band top, which frees 2.07 eV. The atoms then move, by 5.2 amu^½ Å in mass-weighted distance, and give 1.51 eV to phonons, so the emission peaks at 0.55 eV. Of that relaxation, 0.39 eV is the correction for the cell's size, mostly for the ions' polarisation beyond it. The motion and its forces are only those within the cell. By the forces that set off that motion, the phonons' mean energy is 51 meV, and so the Huang–Rhys factor is 29. That makes the band 0.66 eV wide at half its height in the cold, and 0.75 eV at 300 K. The two states' parabolas cross 0.05 eV up, which is the classical barrier to capture without light. Any error in HSE06's gap passes into these energies. Stiff modes rule the phonons' mean energy, so the Huang–Rhys factor is a lower bound. This isn't the light of a transition within V's own d or f shells, which wasn't calculated. By these energies so much of what the capture frees goes to phonons that it would hardly give light, so its peak and width are only for information. The hole is taken from its band's edge, though by this method it first traps itself in this crystal, by 0.33 eV, which would lower the zero-phonon line by as much. In our tests in GaN, this method's emission peaks were 0.15 to 0.9 eV too low.", "Where V has a partly filled d or f shell, its levels are less sure, since r²SCAN misplaces such a shell. The spin isn't settled, since with no unpaired electrons the charge of +1 lies only about 0.14 eV higher than with two.", "F₂ and N₂ are taken as no richer than at 1000 K and 1 bar, and all else is at 0 K. With the Fermi level less than 1.00 eV above the valence-band top its energy is below zero, so it would form until it had pushed the Fermi level back.", "The size correction reaches 1.9 eV, so the energy at a charge of +3 is less sure. The level (+3/+2) lies inside r²SCAN's own valence band, and would leave the gap if it moved with that edge to HSE06's. Only the nearest neighbours are listed, so longer bonds may be left out. HSE06 often makes so wide a gap too narrow, by a few tenths of an eV or, in the widest, by over 2 eV, so levels may lie further from one edge or both than is given, and one just inside the true gap may be missed. The edges' error also passes into the formation energies of charged states, and of those with a shallow or localised carrier."]}, "run_times": {"this_property": ["Our DFT code, r²SCAN single point, 7 runs: from 5 s (8 atoms, 128 k-points) to 71 s (72 atoms, 1 k-point, spin-polarised, charged cell) on 4 vCPUs, summing to 3.5 min.", "Our DFT code, HSE06 single point with band energies (8 atoms, 147 k-points, bands at 2 k-points): 20 s on 16 vCPUs (AMD EPYC).", "Our DFT code, r²SCAN single point with band energies (8 atoms, 243 k-points, bands at 4 k-points): 4 s on 4 vCPUs (AMD EPYC).", "Our DFT code, r²SCAN DFPT Γ-point phonons, permittivity and Born charges with their ground state (8 atoms, 200 k-points, further k-points of its own for the field's response): 12 s on 16 vCPUs (AMD EPYC).", "pydefect, finite-size charge corrections, 30 runs: 2 to 3 s each on 4 vCPUs, summing to 66 s.", "Its runs, timed or not, include those on the perfect crystal, and any on an element, but not those behind its hull of competing phases."]}}